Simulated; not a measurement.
{"formula": "TlAgF4", "space_group": "Cmmm", "property": "orbital make-up of the electronic states", "method": {"name": "r²SCAN, with Löwdin's projections of the states", "program": "our DFT code", "known_error": "In our tests on 61 crystals, our DFT code and VASP agreed within 0.05 eV on a centre and 1 point on a share nine times in ten, but another choice of orbitals often changes a share by 10 to 60% of itself, and typically moves a centre by 0.1 eV, or by 0.3 for an early metal's d and 0.7 for a metal's p."}, "notes": ["Our DFT code projects the states on free atoms' orbitals, made orthogonal by Löwdin's method, and our own script averages over energy, so counts and shares are approximate.", "A shell's centre is the mean energy of the middle 80% of its filled states, over all its element's atoms, and its marks are the means around their 10% and 90% points. Its count includes its share of the bonds, so a formally empty shell has one too.", "What a shell has below the lowest energy that is counted, as in the 2s bands of N, O and F, is left out, so its count can be short.", "Energies are from the valence-band top, and states are counted down to −12 eV, or −17 for Tl 6s. A shell may have gaps between its marks, so its centre is a mean and needn't be a level. Weight in a distant band can pull a mark far out, and the centre too.", "The shares of the highest filled and the lowest empty state are means over any states that are degenerate with them. Those within 0.3 eV can differ, since a flatter band nearby can outweigh that state.", "The rest of the states lies in shells that aren't named, such as most elements' outer s, or in no orbital, as between the atoms. At the lowest empty state it is so large that the named shells are a poor description. Most metals' empty p shells aren't projected on, so their neighbours' counts and shares take in part of that weight.", "These states are calculated without spin–orbit coupling, which would split Tl 6p.", "The remaining notes are on the crystal's structure and ground state.", "r²SCAN puts Cu's and Ag's filled d levels too high, so such a compound's gap is typically 1 to 2 eV too narrow, and can close."], "structure": {"cell": {"a": 7.401, "b": 7.581, "c": 3.573}, "sites": [["Tl", "2a", 0, 0, 0], ["Ag", "2c", 0.5, 0, 0.5], ["F", "4g", 0.2834, 0, 0], ["F", "4j", 0, 0.1825, 0.5]], "relaxed_in": "r²SCAN", "starting_structure": "a calculated one, made by putting other elements into a structure from the Materials Project or the Crystallography Open Database and relaxing it with the learned potential PET-OMat"}, "values": {"filled_shells": {"Tl 6s": {"electrons_per_atom": 0.7, "centre_eV": -6.75, "lower_mark_eV": -7.2, "upper_mark_eV": -2.8}, "Tl 6p": {"electrons_per_atom": 0.5, "centre_eV": -4.84, "lower_mark_eV": -5.4, "upper_mark_eV": -3.1}, "Ag 4d": {"electrons_per_atom": 9.9, "centre_eV": -0.81, "lower_mark_eV": -2.5, "upper_mark_eV": -0.2}, "F 2p": {"electrons_per_atom": 5.6, "centre_eV": -4.06, "lower_mark_eV": -5.9, "upper_mark_eV": -3.0}}, "shares_within_0.3_eV_of_the_valence_band_top_percent": {"Ag 4d": 80, "F 2p": 18, "the rest": 1}, "shares_within_0.3_eV_of_the_conduction_band_bottom_percent": {"Tl 6s": 40, "F 2p": 18, "Ag 4d": 5, "Tl 6p": 1, "the rest": 36}, "shares_of_the_highest_filled_state_percent": {"Ag 4d": 78, "F 2p": 22}, "shares_of_the_lowest_empty_state_percent": {"Tl 6s": 39, "F 2p": 15, "Ag 4d": 6, "the rest": 41}}, "ground_state": {"method": "r²SCAN", "program": "our DFT code", "energy_above_hull_meV_per_atom": 44, "magnetic_order": "none"}, "notes_on_the_results": {"notes": ["The remaining notes are on the crystal's structure and ground state.", "Another structure of this formula, one from Alexandria in space group Pnc2, lies 12 meV per atom below the crystal."]}, "run_times": {"this_property": ["Our DFT code, r²SCAN single point with density of states (6 atoms, 288 k-points, 1,936-point k-mesh for the density of states): 13 s on 16 vCPUs (Intel Xeon)."]}}